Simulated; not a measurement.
{"formula": "BaSrMgSb2", "space_group": "Cmc2_1", "property": "spontaneous polarisation and its reversal", "method": {"name": "r²SCAN+rVV10, with a search for a non-polar structure from which the Berry phase could be followed, at 0 K", "program": "The DFT code, with our own scripts for that search", "known_error": "In our tests on eight crystals a second program repeated the reference's energy within about 4 meV per atom, but those references all had sound paths to their crystals, and lay less than 200 meV per atom above them."}, "notes": ["The reference was relaxed with its symmetry held, and is given with its own axes, origin and order of sites.", "References were sought only in the crystal's primitive cell. An antipolar order that needs a larger cell wasn't tried, and could lie far lower, even below the crystal.", "The values leave out spin–orbit coupling.", "The remaining notes are on the crystal's structure and ground state.", "Without spin–orbit coupling, a narrow gap in r²SCAN+rVV10 of a compound of Sb, Te, Hg or Tl can be too wide as well as too narrow.", "With spin–orbit coupling a gap in r²SCAN+rVV10 is usually too narrow, so it needn't be nearer the real one than the gap without."], "caution": "Some of these results are doubtful; see the notes after them.", "structure": {"cell": {"a": 4.859, "b": 18.619, "c": 7.819}, "sites": [["Ba", "4a", 0, 0.2013, 0], ["Sr", "4a", 0, 0.0248, 0.3027], ["Mg", "4a", 0, 0.4072, 0.1441], ["Sb", "4a", 0, 0.1652, 0.5544], ["Sb", "4a", 0, 0.4401, 0.5157]], "relaxed_in": "r²SCAN+rVV10", "starting_structure": "a calculated one, made by putting other elements into a structure from the Materials Project or the Crystallography Open Database and relaxing it with the learned potential PET-OMat"}, "values": {"spontaneous_polarisation_μC_per_cm2": null, "switching_barrier_upper_bound_meV_per_atom": null, "polar_well_depth_upper_bound_meV_per_atom": 48.0, "ideal_switching_field_upper_bound_MV_per_cm": null, "reference_energy_above_the_crystal_meV_per_atom": 48.0, "reference_structure": {"space_group": "Cmcm", "cell": {"a": 4.966, "b": 18.614, "c": 7.541}, "sites": [["Ba", "4c", 0, 0.1988, 0.25], ["Sr", "4a", 0, 0, 0], ["Mg", "4c", 0, 0.4077, 0.25], ["Sb", "4c", 0, 0.5633, 0.25], ["Sb", "4c", 0, 0.8364, 0.25]]}}, "ground_state": {"method": "r²SCAN+rVV10", "program": "dft", "energy_above_hull_meV_per_atom": 0, "magnetic_order": "none"}, "notes_on_the_results": {"notes": ["No polarisation or barrier is given. The reference is a non-polar structure halfway to the reversed crystal, but it has no gap, or one under 0.15 eV, in r²SCAN+rVV10 (whose gaps are usually too narrow). Each atom is taken straight to a nearby place of its kind in the reversed copy, so routes on which a group turns far, and most on which layers slide, aren't tried.", "The search went on to far references, which take a large shear, or a shift of over 1.2 Å for some atom or 0.56 Å as a root mean square, but any that DFT was given couldn't be relaxed, or changed too far as it relaxed."]}, "run_times": {"this_property": ["r²SCAN+rVV10 relaxation, 5 runs (10 atoms): from 11 s (48 k-points, 6 steps) to 44 s (48 k-points, 23 steps) on 16 vCPUs (AMD EPYC), summing to 2.1 min.", "r²SCAN+rVV10 single point (10 atoms, 320 k-points): 12 s on 16 vCPUs (AMD EPYC).", "Together these used 37 vCPU-minutes."]}}